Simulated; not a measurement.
{"formula": "La2MnFe2", "space_group": "C2/m", "property": "relaxed structure and formation energy", "method": {"name": "r²SCAN", "program": "dft", "known_error": "On magnetic metals in our tests, it missed measured formation enthalpies by 0.08 eV per atom and volumes by 2% on average. Its competing phases and elements may have used any of our builds. Put on one zero, their energies agreed within 0.13 meV per atom in nine of ten, but about one magnetic run in fifty ended in another state."}, "notes": ["The hull is built from a list of measured and predicted phases of these elements, in the same method. Most of those were relaxed by a learned potential and then loosely by DFT, which in a few left the potential's cell as it was.", "In our tests the cohesive energies of 22 transition metals missed by 0.4 eV per atom on average, and a compound carries its elements' errors in proportion.", "The states at the Fermi level are averaged over about 0.1 eV.", "Our list of phases has no other structure of this formula, so none was compared.", "r²SCAN puts the magnetic metals Cr, Fe and Co too low in energy beside many of their compounds, so one that has been made can seem unstable, most of all where that element is among its competing phases. In our tests, the formation energies of CoSb, Co₂P, Zr₂Co, HfCo₂, FeGe, FeSi and Cr₃Si lay about 0.1 to 0.2 eV per atom above measured ones, but those of Pt's alloys with Cr or Fe (CrPt₃, FePt, FePt₃ and Fe₃Pt) lay about as far below.", "r²SCAN can give a metal moments that are too large, or that the real one lacks, and can choose the wrong order."], "caution": "Some of these results are doubtful; see the notes after them.", "values": {"formation_energy_eV_per_atom": 0.206, "energy_above_hull_meV_per_atom": 211, "cohesive_energy_eV_per_atom": 3.88, "band_gap_eV": 0.0, "states_at_fermi_level_per_eV_per_atom": 0.8, "unenhanced_sommerfeld_coefficient_mJ_per_K2_per_mol_of_atoms": 1.89, "density_g_per_cm3": 6.59, "volume_Å3_per_atom": 22.4, "magnetic_order": "antiferromagnetic", "kind_of_order_is_decided_in_this_method": true, "net_moment_μB_per_formula_unit": 0.0, "dimensions_of_bonding": 3, "is_polar": false, "nearest_neighbours_Å": {"Fe–Fe": 2.44, "Mn–Fe": 2.62, "La–Fe": 2.97}, "neighbours": {"La": "6 Fe at 2.97 to 3.34 Å, 4 Mn (1 at 3.08, 1 at 3.31 and 2 at 3.62 Å) and 5 La (2 at 3.57, 1 at 3.62 and 2 at 3.72 Å)", "Mn": "4 Fe at 2.62 Å and 8 La (2 at 3.08, 2 at 3.31 and 4 at 3.62 Å) [distorted icosahedron]", "Fe": "2 Fe at 2.44 and 2.84 Å, 2 Mn at 2.62 Å and 6 La at 2.97 to 3.34 Å"}, "lowest_mixture_of_other_formulas": [{"formula": "Fe", "share_of_atoms": 0.4}, {"formula": "La", "share_of_atoms": 0.36}, {"formula": "LaMn5", "space_group": "Amm2", "share_of_atoms": 0.24, "formation_energy_eV_per_atom": -0.022, "structure_is_by_analogy": true}], "energy_above_that_mixture_meV_per_atom": 211}, "structure": {"cell": {"a": 10.197, "b": 4.638, "c": 5.279, "beta": 116.21}, "sites": [["La", "4i", 0.1973, 0, 0.6947], ["Mn", "2a", 0, 0, 0], ["Fe", "4i", 0.4964, 0, 0.2281]], "relaxed_in": "r²SCAN", "before_relaxation": {"source": "a guess, made by putting other elements into a known structure and scaling its cell", "space_group": "Immm", "cell": {"a": 4.078, "b": 5.504, "c": 8.687}, "sites": [["La", "4i", 0, 0, 0.2985], ["Mn", "2b", 0, 0.5, 0.5], ["Fe", "4g", 0, 0.2645, 0]]}}, "notes_on_the_results": {"notes": ["DFT reaches this structure both by itself and after a learned potential has taken the relaxation's first steps. No distortion of lower symmetry was looked for, except any that an order of spins or orbitals brings, so the crystal may be unstable against one.", "The crystal's relaxation began in space group Immm with 5 atoms in the primitive cell, and didn't keep that symmetry.", "The formation energy is relative to double hcp La, antiferromagnetic δ-Mn (lower in r²SCAN than its usual form) and ferromagnetic bcc Fe.", "Against the structure on which the magnetic orders were first compared, the lowest one's relaxation strains the crystal by up to 4.8% and shifts atoms by up to 0.05 Å."]}, "run_times": {"relaxation_and_ground_state": ["The learned potential PET-OMat, first guess at the structure, which DFT may not use (5 atoms): 9 s on 4 vCPUs (AMD EPYC).", "r²SCAN single point, 4 runs (5 atoms, spin-polarised): from 16 s (96 k-points) to 28 s (320 k-points, light settings) on 4 vCPUs (AMD EPYC), summing to 88 s.", "r²SCAN relaxation, 6 runs (spin-polarised): from 11 s (5 atoms, 320 k-points, 4 steps) to 39 s (10 atoms, 192 k-points, 7 steps) on 16 vCPUs (AMD EPYC), summing to 2.3 min.", "r²SCAN relaxation, 2 runs (5 atoms, spin-polarised): 15 s (128 k-points, 4 steps) and 22 s (135 k-points, 8 steps) on 4 vCPUs (AMD EPYC).", "r²SCAN single point, 12 runs (spin-polarised): from 12 s (5 atoms, 300 k-points, light settings) to 36 s (5 atoms, 784 k-points) on 4 vCPUs (AMD EPYC), summing to 4.0 min.", "r²SCAN single point, 9 runs (10 atoms, spin-polarised): from 8 s (192 k-points, light settings) to 18 s (480 k-points) on 16 vCPUs (AMD EPYC), summing to 1.9 min.", "r²SCAN single point with band energies (10 atoms, 480 k-points, bands at 287 k-points, spin-polarised): 69 s on 16 vCPUs (Intel Xeon).", "Together these used 1.8 vCPU-hours."]}}